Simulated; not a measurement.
{"formula": "Tm2Fe3Si5", "space_group": "P4/mnc", "property": "altermagnetism and spin splitting", "method": {"name": "r²SCAN", "program": "our DFT code", "known_error": "Its classing of a given order agreed with a second analysis for all 137 antiferromagnets in our tests, so it is as sure as the calculated order and structure."}, "notes": ["The class leaves out the moments of the 4f electrons that are held in the core, and so holds only while those have no order of their own.", "The remaining notes are on the crystal's structure and ground state.", "Tm is calculated as trivalent, with its 4f electrons held in the core, so their moment and levels are left out. Its PAW file is pslibrary's, regenerated with an added f projector that was set by agreement with VASP.", "r²SCAN can give a metal moments that are too large, or that the real one lacks, and can choose the wrong order."], "caution": "The crystal's structure or ground state is in some doubt; see the notes after the results.", "structure": {"cell": {"a": 10.24, "c": 5.414}, "sites": [["Tm", "8h", 0.0687, 0.2373, 0], ["Fe", "4d", 0, 0.5, 0.25], ["Fe", "8h", 0.3549, 0.6241, 0], ["Si", "4e", 0, 0, 0.2668], ["Si", "8g", 0.1779, 0.6779, 0.25], ["Si", "8h", 0.1794, 0.4784, 0]], "relaxed_in": "r²SCAN", "starting_structure": "a calculated one from the Materials Project"}, "values": {"is_altermagnet_without_4f_moments": false, "largest_spin_moment_within_a_sphere_without_4f_moments_μB": 0.75, "best_other_order_less_best_altermagnet_meV_per_magnetic_atom": -3.1}, "ground_state": {"method": "r²SCAN", "program": "our DFT code", "energy_above_hull_meV_per_atom": 0, "magnetic_order_without_4f_moments": "antiferromagnetic", "kind_of_order_is_decided_in_this_method": false}, "notes_on_the_results": {"notes": ["In the calculated order, spins are opposed in half of the Fe2–Fe2 pairs at 2.76 Å and in all at 3.91 Å. An element's sites are numbered as they come in the structure. The real crystal's pattern can be another.", "It isn't an altermagnet, since an inversion takes one spin's atoms to the other's, which makes the two spins' bands the same at every k-point. Of the orders that were searched, the best altermagnet lies within 4 meV per magnetic atom of it, which is too close to rank. That compares the best order of each sort on the structure and k-points of the search's rougher runs, and so leaves out what each gains by relaxing.", "The remaining notes are on the crystal's structure and ground state.", "The magnetic order is undecided, since the lowest states are too close to rank with confidence.", "In its magnetic order, a distortion shifts atoms by up to 0.02 Å, which is averaged out in the structure that is given."]}}